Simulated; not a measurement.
{"formula": "BaV2O6·H2O", "space_group": "P2_12_12_1", "property": "relaxed structure and ground state", "method": {"name": "vdW-DF2", "program": "VASP 6.6.1", "in_general": "The crystal is relaxed with density functional theory in VASP, a plane-wave PAW code, using vdW-DF2, a nonlocal van der Waals functional, with spin. DFT starts from a learned potential's guess (PET-MAD or PET-OMat) where that lies near the starting structure, and from the starting structure too where the guess goes far. A few collinear magnetic orders are tried wherever a moment survives, and the relaxation keeps the starting symmetry unless such an order lowers it. All this is at 0 K, for perfectly ordered crystals, without zero-point energy, spin–orbit coupling or a Hubbard U. VASP gives the energies, forces and stresses, and our own optimiser moves the atoms and the cell, with the stress corrected for the finite cutoff."}, "values": {"volume_Å3_per_atom": 14.59, "density_g_per_cm3": 3.35, "formation_energy_eV_per_atom": -2.48, "band_gap_eV": 2.9, "least_direct_gap_eV": 2.93, "magnetic_order": "none"}, "structure": {"cell": {"a": 7.528, "b": 9.172, "c": 10.144}, "sites": [["Ba", "4a", 0.2334, 0.1053, 0.4722], ["V", "4a", 0.0279, 0.7725, 0.6773], ["V", "4a", 0.2165, 0.5003, 0.4893], ["O", "4a", 0.0064, 0.2355, 0.6627], ["O", "4a", 0.0537, 0.5994, 0.5895], ["O", "4a", 0.0941, 0.3835, 0.3976], ["O", "4a", 0.0942, 0.861, 0.3401], ["O", "4a", 0.1443, 0.6004, 0.0797], ["O", "4a", 0.1652, 0.3715, 0.8853], ["O", "4a", 0.2087, 0.8787, 0.6691], ["H", "4a", 0.0127, 0.8749, 0.2654], ["H", "4a", 0.1461, 0.7644, 0.3286]], "relaxed_in": "vdW-DF2", "starting_structure": "one from the Crystallography Open Database (Avtamonova et al., Izvestiya Akademii Nauk SSSR, Neorganicheskie Materialy, 1988), to which we added H by geometry", "before_relaxation": {"space_group": "P2_12_12_1", "cell": {"a": 7.412, "b": 9.011, "c": 9.741}, "sites": [["Ba", "4a", 0.2448, 0.0999, 0.4794], ["V", "4a", 0.0343, 0.7667, 0.6771], ["V", "4a", 0.2296, 0.4954, 0.4953], ["O", "4a", 0.0089, 0.2387, 0.6584], ["O", "4a", 0.054, 0.5894, 0.5916], ["O", "4a", 0.118, 0.3785, 0.396], ["O", "4a", 0.125, 0.861, 0.321], ["O", "4a", 0.1341, 0.6052, 0.0925], ["O", "4a", 0.144, 0.3736, 0.8959], ["O", "4a", 0.2213, 0.8639, 0.6709], ["H", "4a", 0.0615, 0.8351, 0.2348], ["H", "4a", 0.1735, 0.7696, 0.3637]]}}, "notes_on_the_results": {"notes": ["Relaxed BaV₂O₆·H₂O: space group P2_12_12_1, 48 atoms in the primitive cell, 14.59 Å³ per atom, 3.35 g/cm³", "Neighbours: Ba has 10 O at 2.81 to 3.12 Å. V1 and V2 have 4 O at 1.67 to 1.83 Å [VO₄ tetrahedron, angles 105 to 113°]. O1, O3, O5 and O7 have 1 V at 1.67 to 1.69 Å and 2 Ba at 2.84 to 3.11 Å. O2 has 2 V at 1.83 Å (140° apart) and 1 Ba at 3.12 Å. O4 has 2 H at 0.98 Å (106° apart) and 1 Ba at 2.81 Å. O6 has 2 V at 1.81 and 1.83 Å (156° apart). H1 and H2 have 1 O at 0.98 Å, and face 1 O at 1.84 to 1.98 Å (O–H···O 146 to 166°). The shortest V–V distance is 3.45 Å and Ba–V 3.63 Å.", "DFT ends in this structure both from the starting structure and from a learned potential's guess.", "Formation energy: −2.480 eV per atom, from bcc Ba (space group Im-3m), bcc V (space group Im-3m), O₂ molecules and H₂ molecules.", "Magnetism: no moments survive from a start with parallel spins.", "Band gap (vdW-DF2): 2.90 eV, indirect, from Γ to the zone-boundary point k = (0.5, 0.5, 0). The least direct gap is 2.93 eV, at Γ. Here k is in the reciprocal axes of the conventional cell."]}, "run_times": {"this_calculation": ["The learned potential PET-OMat, first guess at the structure, which DFT may not use (48 atoms): 13 s on 4 vCPUs (Intel Xeon).", "VASP, vdW-DF2 single point, 3 runs (48 atoms): from 5.2 min (8 k-points, spin-polarised, light settings) to 11 min (36 k-points) on 32 vCPUs (AMD EPYC), summing to 23 min.", "The learned potential PET-OMat, finite-difference Hessian to precondition DFT's relaxation, 2 runs (48 atoms): 16 s each on 4 vCPUs (Intel Xeon).", "VASP, vdW-DF2 relaxation, 2 runs (48 atoms, 8 k-points): 29 min (9 steps) and 65 min (16 steps) on 32 vCPUs.", "VASP, vdW-DF2 single point with band energies (48 atoms, 3×3×3 k-mesh, bands at 63 k-points): 59 min on 32 vCPUs (Intel Xeon).", "Together these used 93 vCPU-hours."]}}